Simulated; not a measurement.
{"material": "Pm-3m HoTl(100) on C2/m Ni₃Sn₄(001)", "family": "joints between two conductors", "design": {"substrate": "Ni3Sn4", "film": "HoTl", "fit": 1}, "method": "One abrupt interface between two stoichiometric slabs in vacuum, at 0 K, with the film strained to the substrate. Indices are on the axes of each space group's standard setting. Each crystal was relaxed beforehand in r²SCAN+rVV10 in VASP. The learned potential PET-MAD ranked its faces and endings, and with D3 chose the arrangement, and but for magnetic metals and some other magnets set the film's thinning and inner displacements and each slab's far face, which DFT holds as they are. r²SCAN+rVV10 in our DFT code (PAW, 480 eV, dipole correction) relaxed up to 6 Å on each side of the interface, and the same atoms of each slab alone, for up to three pairs of endings. The values are those of the pair with the highest work of separation less the cost of its two cuts, which is the potential's less what the bare slabs gain in DFT.", "check_against_measurements": {"summary": "The works were compared with published values for 30 pairs. The 6 pairs of solid elements, whose values rest on estimated surface energies, were 0.27 J/m² off (root mean square), but the 24 of a metal on a carbide, nitride or boride, mostly measured as liquid drops and then raised by 28% (the median by which the solid metals' calculated surface energies exceed their liquids' measured surface tensions), were 1.3 J/m² too high on average, and their differences hardly beat predicting none (1.15 against 1.26 J/m²). The work functions of 41 faces, nearly all of elements, were 0.31 eV off, and 0.11 eV too low on average. Works between other compounds, and the distance, are unchecked. About a fifth of the library was added after this comparison: most of its magnets, ordered alloys and semimetals, every crystal of over 24 atoms, and those with Pr, Nd or a noble gas.", "properties": {"work of separation": {"bar": "missed, with an error in a change of 1.18 J/m², against a bar of 0.45 and 1.44 for predicting no change", "least_change_taken_as_resolved": "1.45 J/m²"}, "contact potential": {"bar": "missed, with an error in a change of 0.41 eV, against a bar of 0.30 and 0.82 for predicting no change", "least_change_taken_as_resolved": "0.45 eV"}}}, "known_limit": "Where our DFT code holds a lanthanide's 4f shell in the core, it uses pslibrary's PAW files with an added f projector. That projector was set by agreement with VASP, so a repeat in VASP isn't wholly independent.", "warnings": ["The 4f electrons of Ho are held in the core, as for a trivalent atom, by pslibrary's PAW files with an added f projector that was set by agreement with VASP.", "Nothing tests how far the two crystals would react in time, or whether this interface could be grown. Other faces, endings or oxygen contents can give very different values."], "substrate": {"formula": "Ni3Sn4", "space_group": "C2/m", "lattice_lengths_A": [12.135, 4.041, 5.201], "face": "(001)", "cells_in_the_ending": 1, "outer_planes_before_relaxing": "NiSn, Sn at 0.7 Å, Ni at 1.7 Å, Sn at 2.6 Å", "on_the_relaxed_bare_face": "each element's outermost atom lies at a depth of 0.0 Å for Sn and 0.1 Å for Ni", "bare_work_function_eV": 4.43}, "film": {"formula": "HoTl", "space_group": "Pm-3m", "lattice_lengths_A": [3.731, 3.731, 3.731], "face": "(100)", "cells_in_the_ending": 1, "outer_planes_before_relaxing": "Ho, Tl at 1.9 Å", "on_the_relaxed_bare_face": "each element's outermost atom lies at a depth of 0.0 Å for Ho and 1.6 Å for Tl", "note": "The lattice lengths are the unstrained crystal's, and the bare levels the strained film's.", "bare_work_function_eV": 3.4}, "fit": "5 cells of HoTl(100) on 3 of Ni₃Sn₄(001), with [02-1] along [1-30], in 73.6 Å² and 103 atoms; the film is strained by +2.9% and +2.7% in the plane and −4.8% along its normal", "values": {"work_of_separation_J_per_m2": 2.82, "shortest_distance_across_A": 2.47, "contact_potential_eV": -1.03}, "standard_errors": {}, "definitions": {"work_of_separation_J_per_m2": "The energy to part the interface into two relaxed slabs, with the film still strained.", "shortest_distance_across_A": "The shortest distance between an atom of the substrate and one of the film.", "contact_potential_eV": "The film's work function less the substrate's, on the bare faces that join."}, "search": ["the learned potential PET-MAD, with D3's dispersion, relaxed 32 placings of 2 pairs of endings, and has a work of separation of 2.74 J/m² for this one", "Ni₃Sn₄ ends, before relaxing and in one cell of its face, in NiSn, Sn at 0.7 Å, Ni at 1.7 Å, Sn at 2.6 Å", "HoTl ends, before relaxing and in one cell of its face, in Ho, Tl at 1.9 Å", "the potential has no spin, and was given Y in place of Ho"], "other_endings": ["in the same DFT with HoTl ending in Tl, Ho at 1.9 Å, which ranks 1.42 J/m² behind: contact potential −0.18 eV and work of separation 1.39 J/m², with a bare work function of 4.25 eV for HoTl and Tl–Ni nearest across (its joined cell's furthest atom, of Ho, moved 0.84 Å)"], "bonding": "shortest distance across 2.47 Å (Ho–Ni, the film's atom first); contacts within 1.17 times their covalent radii and 0.7 Å of both atoms' shortest: Ho–Ni 6.8 per nm² at 2.47–3.21 Å, Ho–Sn 12.2 per nm² at 2.95–3.26 Å", "structure": {"cell_A": [[-6.061, -6.068, 0.0], [6.061, -6.068, 0.0], [0.0, 0.0, 40.96]], "symbols": "Ni Sn Sn Ni Sn Sn Ni Ni Sn Sn Ni Sn Sn Ni Ni Sn Sn Ni Sn Sn Ni Ni Sn Sn Ni Sn Sn Ni Ni Sn Sn Ni Sn Sn Ni Ni Sn Sn Ni Sn Sn Ni Ni Sn Sn Ni Sn Sn Ni Ni Sn Sn Ni Sn Sn Ni Ni Sn Sn Ni Sn Sn Ni Tl Ho Tl Ho Tl Ho Tl Ho Tl Ho Tl Ho Tl Ho Tl Ho Tl Ho Tl Ho Tl Ho Tl Ho Tl Ho Tl Ho Tl Ho Tl Ho Tl Ho Tl Ho Tl Ho Tl Ho", "substrate_atoms": 63, "positions_from_the_learned_potential_A": [[-2.02, -5.5, 6.63], [-0.0, -3.92, 6.54], [4.04, -7.1, 7.0], [-2.02, -3.33, 8.05], [-2.02, -5.7, 9.08], [-0.0, -2.87, 9.6], [4.04, -7.27, 9.77], [-0.0, -0.79, 11.4], [0.0, -5.15, 11.52], [-2.02, -2.36, 12.15], [-2.02, -4.7, 13.09], [0.0, -0.98, 14.03], [-0.0, -4.26, 14.66], [-2.02, -2.55, 14.78], [0.01, -2.12, 16.43], [4.03, -6.55, 16.55], [-1.96, -3.76, 17.08], [-2.0, -6.1, 18.18], [0.05, -2.31, 19.15], [0.07, -5.57, 19.94], [-1.96, -4.0, 19.59], [2.02, -5.5, 6.63], [-2.02, -9.99, 6.54], [-4.04, -7.1, 7.0], [2.02, -3.33, 8.05], [2.02, -5.7, 9.08], [-2.02, -8.94, 9.6], [-4.04, -7.27, 9.77], [-2.02, -6.86, 11.4], [4.04, -5.15, 11.52], [2.02, -2.36, 12.15], [2.02, -4.7, 13.09], [-2.02, -7.05, 14.03], [4.04, -4.26, 14.66], [2.02, -2.55, 14.78], [-2.03, -8.19, 16.45], [-4.03, -6.52, 16.59], [2.03, -3.73, 17.02], [1.98, -6.08, 18.07], [-2.04, -8.42, 19.28], [3.96, -5.68, 19.64], [1.98, -3.98, 19.45], [-0.0, -11.57, 6.63], [2.02, -9.99, 6.54], [-0.0, -7.1, 7.0], [-0.0, -9.4, 8.05], [0.0, -11.77, 9.08], [2.02, -8.94, 9.6], [0.0, -7.27, 9.77], [2.02, -6.86, 11.4], [-4.04, -5.15, 11.52], [0.0, -8.43, 12.15], [0.0, -10.77, 13.09], [2.02, -7.05, 14.03], [-4.04, -4.26, 14.66], [0.0, -8.62, 14.78], [2.02, -8.23, 16.39], [-0.02, -6.55, 16.59], [-0.04, -9.77, 17.12], [6.03, -6.06, 18.09], [2.13, -8.45, 18.99], [-4.07, -5.49, 19.59], [-0.02, -9.99, 19.65], [3.61, -6.6, 34.42], [-1.24, -2.96, 32.77], [3.61, -6.6, 30.97], [-1.24, -2.96, 29.11], [3.61, -6.6, 27.33], [-1.24, -2.96, 25.46], [3.39, -6.62, 23.55], [-1.35, -2.95, 21.88], [-0.03, -5.39, 34.42], [1.18, -7.81, 32.77], [-0.02, -5.38, 30.97], [1.18, -7.81, 29.11], [-0.03, -5.38, 27.33], [1.2, -7.8, 25.53], [0.17, -5.39, 23.61], [0.76, -8.26, 21.67], [-1.24, -9.03, 34.42], [-0.03, -11.45, 32.77], [-1.23, -9.02, 30.97], [-0.03, -11.45, 29.11], [-1.24, -9.02, 27.33], [-0.1, -11.5, 25.49], [-1.23, -9.03, 23.85], [0.01, -11.79, 21.84], [1.19, -1.75, 34.42], [2.4, -4.17, 32.77], [1.19, -1.74, 30.97], [2.4, -4.17, 29.11], [1.18, -1.74, 27.33], [2.39, -4.2, 25.57], [1.25, -1.77, 23.72], [2.67, -3.91, 21.89], [-3.66, -4.17, 34.42], [-2.45, -6.6, 32.77], [-3.66, -4.17, 30.97], [-2.45, -6.6, 29.11], [-3.66, -4.17, 27.33], [-2.41, -6.55, 25.5], [-3.73, -4.19, 23.69], [-2.28, -6.36, 21.81]], "relaxed_positions_A": [[-2.02, -5.5, 6.63], [-0.0, -3.92, 6.54], [4.04, -7.1, 7.0], [-2.02, -3.33, 8.05], [-2.02, -5.7, 9.08], [-0.0, -2.87, 9.6], [4.04, -7.27, 9.77], [0.0, -0.79, 11.4], [0.0, -5.15, 11.52], [-2.02, -2.36, 12.15], [-2.02, -4.7, 13.09], [0.0, -0.98, 14.03], [0.0, -4.26, 14.66], [-2.02, -2.55, 14.78], [0.01, -2.11, 16.45], [4.03, -6.53, 16.58], [-1.96, -3.76, 17.08], [-1.99, -6.14, 18.14], [0.11, -2.33, 19.2], [0.05, -5.61, 19.9], [-1.94, -4.05, 19.56], [2.02, -5.5, 6.63], [-2.02, -9.99, 6.54], [-4.04, -7.1, 7.0], [2.02, -3.33, 8.05], [2.02, -5.7, 9.08], [-2.02, -8.94, 9.6], [-4.04, -7.27, 9.77], [-2.02, -6.86, 11.4], [4.04, -5.15, 11.52], [2.02, -2.36, 12.15], [2.02, -4.7, 13.09], [-2.02, -7.05, 14.03], [4.04, -4.26, 14.66], [2.02, -2.55, 14.78], [-2.02, -8.18, 16.45], [-4.03, -6.51, 16.59], [2.03, -3.74, 17.01], [2.0, -6.11, 18.11], [-2.03, -8.43, 19.31], [3.99, -5.73, 19.71], [2.01, -4.04, 19.42], [-0.0, -11.57, 6.63], [2.02, -9.99, 6.54], [-0.0, -7.1, 7.0], [-0.0, -9.4, 8.05], [0.0, -11.77, 9.08], [2.02, -8.94, 9.6], [0.0, -7.27, 9.77], [2.02, -6.86, 11.4], [-4.04, -5.15, 11.52], [0.0, -8.43, 12.15], [0.0, -10.77, 13.09], [2.02, -7.05, 14.03], [-4.04, -4.26, 14.66], [0.0, -8.62, 14.78], [2.02, -8.22, 16.42], [-0.0, -6.53, 16.6], [-0.04, -9.77, 17.15], [6.04, -6.1, 18.09], [2.17, -8.48, 19.05], [-4.06, -5.55, 19.59], [-0.03, -10.04, 19.67], [3.56, -6.58, 34.3], [-1.29, -2.93, 32.65], [3.56, -6.57, 30.85], [-1.29, -2.93, 28.99], [3.56, -6.57, 27.21], [-1.28, -2.91, 25.32], [3.39, -6.55, 23.55], [-1.59, -2.82, 21.74], [-0.08, -5.36, 34.3], [1.13, -7.79, 32.65], [-0.08, -5.36, 30.85], [1.13, -7.79, 28.99], [-0.08, -5.36, 27.21], [1.14, -7.78, 25.39], [0.1, -5.32, 23.58], [0.64, -8.24, 21.62], [-1.29, -9.0, 34.3], [-0.08, -11.43, 32.65], [-1.29, -9.0, 30.85], [-0.08, -11.43, 28.99], [-1.29, -9.0, 27.21], [-0.13, -11.46, 25.4], [-1.33, -9.04, 23.79], [0.06, -11.76, 21.84], [1.13, -1.72, 34.3], [2.34, -4.15, 32.65], [1.14, -1.72, 30.85], [2.34, -4.14, 28.99], [1.13, -1.72, 27.21], [2.34, -4.17, 25.49], [1.22, -1.75, 23.7], [2.54, -3.88, 21.83], [-3.71, -4.15, 34.3], [-2.5, -6.57, 32.65], [-3.71, -4.14, 30.85], [-2.5, -6.57, 28.99], [-3.72, -4.14, 27.21], [-2.44, -6.52, 25.39], [-3.78, -4.17, 23.66], [-2.27, -6.34, 21.79]], "largest_force_eV_per_A": 0.048}, "run_times": ["structure search with the learned potential PET-MAD and D3 (103 atoms): 132 s on 16 vCPUs (Intel Xeon).", "r²SCAN+rVV10 relaxation of a slab in our DFT code, 2 runs (63 to 103 atoms): 107 to 264 s each on 16 vCPUs (Intel Xeon).", "r²SCAN+rVV10 single point of a slab in our DFT code, 2 runs (63 to 103 atoms): 147 to 491 s each on 16 vCPUs (Intel Xeon).", "r²SCAN+rVV10 relaxation of a slab in our DFT code, 3 runs (40 to 103 atoms): 104 to 2,015 s each on 16 vCPUs (Intel Xeon).", "r²SCAN+rVV10 single point of a slab in our DFT code, 3 runs (40 to 103 atoms): 153 to 2,916 s each on 16 vCPUs (AMD EPYC, Intel Xeon)."]}